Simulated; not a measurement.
{"kind": "the pinning of a ferroelectric domain wall by a point defect", "material": "GaN", "phase": "wurtzite (P6₃mc), whose non-polar parent has flat hexagonal layers. That phase is assumed, and needn't be the stable one, nor switch in practice", "condition": "on its own relaxed lattice", "wall": "180° wall on (21-30), an IDB* with a kink every 2½ cells, whose step moves those kinks", "defect": "Mg in place of Ga, with a charge of −1", "site": "at (0.333, 0.667, 0) of the non-polar parent's cell", "method": "Plane-wave PAW DFT at 0 K, with no applied field and no zero-point energy, in our DFT code, whose builds are named with the runs below. The main method is r²SCAN+rVV10, on whose forces the structures were relaxed. The periodic cell has 216 sites and two walls, and is 28 Å long. Its vectors are held at the clean cell's, midway through a step. The defect repeats every 8.4 Å along the wall, one to 87 Å², and every energy is for that area. A uniform background balances its charge, with no correction. Its images make a charged sheet, whose field can attract a wall that is more polarisable than a domain. One wall was put at 8 places, 1.0 Å apart. At each, the defect began on its own site, wherever the switching had carried that, and its diffusion wasn't searched. Deep in a domain the defect lies 8.7 Å or more from either wall. Each time DFT relaxed it, the learned potential PET-MAD then relaxed 11 shaken copies, and DFT tried the lowest other forms that it found, and those from the wall's other places, if any. A wall's stated distance leaves out any slide or lean of under a fifth of a step. At its lowest place, the host's moves and any empty site count from a clean cell whose wall lies only about there, which can shift them by 0.1 Å or more. A climbing elastic band joins each place to the next. It began on the clean wall's path, and on another too where PET-MAD found a lower one from other orders of the moving rows. The values in r²SCAN, PBEsol, LDA and HSE06 are single points on the main method's structures, stretched to each one's own lattice, which tend to agree better than separate relaxations would. VASP 6.6.1 repeated the main method's points, with its own PAW potentials at 600 eV, and a roughly converged run put another spin state of one structure 3.2 eV higher. Our DFT code's energies are on a shifted 2×2×1 k-mesh, at a cutoff of 540 eV (510 in HSE06). Its search for lower electronic states was on for each of those points, which were closed shells, without spin.", "numerical_checks": "For 55 cases in AlN, GaN and ZnO, a cell of 1.5 or 2 times the area, with longer columns, changed 54 bindings by 0.012 eV on average (7% of their mean size, and 0.15 eV at most, though some under 0.04 eV rose by half or more), and one by 0.22 eV, or 46% (GaN's N vacancy with a charge of +3, which took another form in the wider cell). But the barrier through the defect, less the clean wall's, fell in 46 of the 47 that have one, on average by about 100% of its mean size, and in nine enough to change its sign. For three defects in PbTiO₃, at 2.25 times the area, those two changes were 27% and 87%. For six at HfO₂'s Pbca wall, at twice the area, they were 7% and 104%, and for a charged vacancy the second changed sign. At another of HfO₂'s (010) walls three bindings fell by 8 to 38%, most for a charged vacancy that had held the wall partway through a step. So barriers, and such bindings, hold only for the cell that is named. Other walls of fluorites, and the niobates, hadn't been compared so. In 16 cases VASP's bindings on the same structures differed by 4% on average. Three times as many shaken copies changed none of 15 defects in AlN, HfO₂ and PbTiO₃ by over 1 meV, but shakes can miss a lower form altogether. Only fluorites can have had such starts, and the method says if they did. ", "series": ["The 180° wall on (21-30), an IDB* with a kink every 2½ cells, whose step moves those kinks, in GaN, on its own relaxed lattice, with a defect at (0.333, 0.667, 0) of the non-polar parent's cell, in a supercell of 216 sites, changing the defect"], "lab_check": "No measured barrier or binding energy was found, nor any directly measured wall energy, so those are unchecked. The main method met five of six marks on walls' structure and gap, which were set beforehand. At GaN's (10-10) wall one domain's Ga layers lie 7.5 pm along c from the other's N layers, against a measured 8 ± 1 (7% less), and the wall expands by 4.7 pm, against 0 ± 4, which is the miss (1.7% of the planes' spacing; Labat et al., doi:10.1021/acsnano.5b03857). That plane is lower than (11-20), as is seen. The gap there is unchanged within 0.4%, where luminescence suggests a fall of 0.55% (arXiv:1607.04036). That met its mark only barely, so small changes of a gap shouldn't be trusted. In GaN with 31% Sc, the steps between facing columns are 2% larger for the metals, and 15% smaller for N, than those imaged in a film that its authors modelled at that share (arXiv:2312.08645).", "frame": "The wall lies in the xy plane, with the domain A above it and B below, and a step moves it upwards, so that B grows. From the non-polar parent, A's cations are shifted against its anions towards +x, and B's towards −x, and at a 90° wall both towards +z as well. A row is a line of atoms along x.", "meanings": "The binding energy is how far the lowest of the wall's places lies below the defect deep in the domain that it prefers. It's about zero or negative for a defect that repels the wall. The highest climb is the largest rise from any place to a later one as the wall passes, where steps beyond those calculated are taken to have the clean barrier.", "binding_energy_eV": {"r²SCAN+rVV10": 0.089, "r²SCAN": 0.082, "PBEsol": 0.08, "LDA": 0.093, "HSE06": 0.081, "r²SCAN+rVV10 in VASP": 0.095}, "energy_deep_in_B_less_that_deep_in_A_eV": {"r²SCAN+rVV10": 0.0, "r²SCAN": 0.0, "PBEsol": 0.0, "LDA": 0.0, "HSE06": 0.0, "r²SCAN+rVV10 in VASP": 0.001}, "clean_wall's_barrier_eV": {"r²SCAN+rVV10": 1.138, "r²SCAN": 1.135, "PBEsol": 1.095, "LDA": 1.146, "HSE06": 1.137, "r²SCAN+rVV10 in VASP": 1.143}, "barrier_of_the_step_through_the_defect_upwards_and_downwards_eV": {"r²SCAN+rVV10": [1.053, 1.057], "r²SCAN": [1.056, 1.06], "PBEsol": [1.014, 1.018], "LDA": [1.053, 1.056], "HSE06": [1.06, 1.064], "r²SCAN+rVV10 in VASP": [1.057, 1.058]}, "highest_climb_to_pass_the_defect_upwards_and_downwards_eV": {"r²SCAN+rVV10": [1.29, 1.23], "r²SCAN": [1.28, 1.226], "PBEsol": [1.238, 1.181], "LDA": [1.304, 1.239], "HSE06": [1.289, 1.231], "r²SCAN+rVV10 in VASP": [1.307, 1.238]}, "agreement": "The methods agree on the sign of the defect's binding energy to the wall, and span 14% of the largest value. The methods agree on the sign of the barrier of the step through the defect, as the mean of its two directions, less the clean wall's, and span 18% of the largest value. The methods agree on the sign of the highest climb to pass the defect, in the harder direction, less the clean wall's barrier, and span 9% of the largest value.", "as_the_wall_passes": {"states": ["defect deep in A", "wall 3.5 Å below the defect", "top of band 1", "wall 2.4 Å below the defect", "top of band 2", "wall 1.4 Å below the defect", "top of band 3", "wall 0.3 Å below the defect", "top of band 4", "wall 0.7 Å above the defect", "top of band 5", "wall 1.7 Å above the defect", "top of band 6", "wall 2.8 Å above the defect", "top of band 7", "wall 3.8 Å above the defect", "defect deep in B"], "energies_eV": {"r²SCAN+rVV10": [0.0, -0.029, 1.106, 0.033, 1.14, -0.089, 1.046, -0.039, 1.014, -0.043, 1.194, 0.086, 1.2, 0.055, 1.138, -0.007, 0.0], "r²SCAN": [0.0, -0.029, 1.101, 0.033, 1.143, -0.083, 1.049, -0.032, 1.024, -0.036, 1.197, 0.086, 1.197, 0.055, 1.134, -0.007, 0.0], "PBEsol": [0.0, -0.027, 1.064, 0.034, 1.101, -0.08, 1.012, -0.032, 0.983, -0.035, 1.153, 0.085, 1.158, 0.054, 1.096, -0.006, 0.0], "LDA": [0.0, -0.028, 1.116, 0.036, 1.141, -0.093, 1.05, -0.043, 1.01, -0.047, 1.193, 0.089, 1.21, 0.058, 1.147, -0.006, 0.0], "HSE06": [0.0, -0.029, 1.103, 0.034, 1.149, -0.082, 1.053, -0.029, 1.031, -0.032, 1.207, 0.09, 1.202, 0.056, 1.137, -0.007, 0.0], "r²SCAN+rVV10 in VASP": [0.0, -0.029, 1.111, 0.033, 1.139, -0.095, 1.041, -0.046, 1.012, -0.047, 1.201, 0.085, 1.212, 0.054, 1.15, -0.008, 0.001]}}, "in_r²SCAN+rVV10": {"clean_wall_energy_mJ_per_m2": 390, "single_domain": {"lattice_Å": {"a": 3.177, "c": 5.174}, "change_of_polarisation_as_the_wall_passes_by_Berry_phases_µC_per_cm2": 268.4}, "deep_in_A": {"Mg in place of Ga": {"distances_to_the_nearest_counter_ions_Å": [2.03, 2.03, 2.03, 2.04, 3.2], "Bader_charge": 1.69}, "furthest_move_of_a_host_atom": "N, by 0.10 Å"}, "deep_in_B": {"Mg in place of Ga": {"distances_to_the_nearest_counter_ions_Å": [2.03, 2.03, 2.03, 2.04, 3.2], "Bader_charge": 1.69}, "furthest_move_of_a_host_atom": "N, by 0.10 Å"}, "at_the_lowest_of_the_wall's_places": {"Mg in place of Ga": {"distances_to_the_nearest_counter_ions_Å": [2.01, 2.01, 2.03, 2.1, 3.16], "Bader_charge": 1.7}, "furthest_move_of_a_host_atom": "N, by 0.10 Å"}}, "from_the_last_filled_level_to_the_first_empty_one_on_the_k-mesh_deep_in_A_deep_in_B_and_at_the_lowest_place_eV": {"about": "The charged sheet bends the bands across this cell, which can narrow these by 1 eV or more, and in a squat cell its images can widen them. So they're neither the crystal's gap nor a lone defect's level.", "r²SCAN+rVV10": [3.08, 3.08, 3.0], "HSE06": [3.91, 3.91, 3.82], "with_the_walls_and_no_defect": {"r²SCAN+rVV10": 3.39, "HSE06": 4.23}}, "structure_in_r²SCAN+rVV10": {"about": "The atoms within 3.9 Å of the defect at the lowest of the wall's places, in Å from it.", "atoms": ["Mg 0.000 0.000 0.000", "N -0.617 1.881 0.335", "N -0.615 -1.269 1.437", "N -0.021 -0.623 -1.928", "N 2.095 -0.009 -0.027", "Ga 1.916 -0.617 -1.832", "Ga -2.517 1.803 0.311", "Ga -2.518 -1.216 1.366", "Ga 0.050 2.398 2.041", "Ga 0.048 -0.624 3.092", "N -3.156 0.005 0.009", "Ga 0.045 -3.001 1.021", "Ga 2.637 -1.201 1.332", "Ga 0.027 3.018 -1.032", "Ga 2.638 1.770 0.294", "Ga -0.637 -2.364 -2.208", "Ga -0.658 0.595 -3.206", "N -0.583 1.188 3.446", "N -0.568 -3.600 -0.714", "N 2.006 2.394 2.048", "N 2.005 -0.612 3.096", "Ga -3.216 -0.615 -1.831", "N 1.997 -3.010 1.016", "N -0.040 2.391 -2.895", "N 2.011 2.997 -1.059"]}, "run_times": ["r²SCAN+rVV10 relaxation of the unit cell in our DFT code, with starts or steps proposed by the learned potential PET-MAD, and its Berry phases (4 atoms): 25 s on 8 vCPUs (AMD EPYC).", "r²SCAN+rVV10 relaxations and elastic bands of a clean wall in our DFT code, with starts or steps proposed by the learned potential PET-MAD (108 atoms): 1,706 s on 8 vCPUs (AMD EPYC).", "r²SCAN+rVV10 single points in our DFT code, with a search for lower electronic states (108 atoms): 219 s on 8 vCPUs (AMD EPYC).", "r²SCAN+rVV10 relaxations and elastic bands of the clean wall in the defect's cell, in our DFT code, with starts or steps proposed by the learned potential PET-MAD (216 atoms): 3,558 s on 32 vCPUs (AMD EPYC).", "r²SCAN+rVV10 relaxations of the defect with the wall at one place, in our DFT code, with starts or steps proposed by the learned potential PET-MAD, 10 runs (216 atoms): 189 to 247 s each on 16 vCPUs (AMD EPYC).", "r²SCAN+rVV10 relaxations in our DFT code, where the defect's forms at the wall's places differed, from each other's: 8 s on 16 vCPUs (AMD EPYC).", "r²SCAN+rVV10 elastic bands of one step of the wall, in our DFT code, with starts or steps proposed by the learned potential PET-MAD, 7 runs (216 atoms): 993 to 3,396 s each on 16 vCPUs (AMD EPYC).", "r²SCAN+rVV10 single points in our DFT code, with a search for lower electronic states, 2 runs (216 atoms): 608 to 1,296 s each on 16 vCPUs (AMD EPYC).", "r²SCAN relaxation of the unit cell in our DFT code, with starts or steps proposed by the learned potential PET-MAD, and its Berry phases (4 atoms): 25 s on 8 vCPUs (AMD EPYC).", "r²SCAN single points in our DFT code, with a search for lower electronic states, 2 runs (216 atoms): 405 to 1,451 s each on 16 vCPUs (AMD EPYC).", "PBEsol relaxation of the unit cell in our DFT code, with starts or steps proposed by the learned potential PET-MAD, and its Berry phases (4 atoms): 22 s on 8 vCPUs (AMD EPYC).", "PBEsol single points in our DFT code, with a search for lower electronic states, 2 runs (216 atoms): 394 to 1,088 s each on 16 vCPUs (AMD EPYC).", "LDA relaxation of the unit cell in our DFT code, with starts or steps proposed by the learned potential PET-MAD, and its Berry phases (4 atoms): 28 s on 8 vCPUs (AMD EPYC).", "LDA single points in our DFT code, with a search for lower electronic states, 2 runs (216 atoms): 319 to 918 s each on 16 vCPUs (AMD EPYC).", "HSE06 relaxation of the unit cell in our DFT code, with starts or steps proposed by the learned potential PET-MAD (4 atoms): 28 s on 8 vCPUs (AMD EPYC).", "HSE06 single points in our DFT code, with a search for lower electronic states, 2 runs (216 atoms): 190 to 414 s each on one H200."]}